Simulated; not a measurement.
{"formula": "Ga2SnGeS6", "space_group": "Fdd2", "property": "relaxed structure and ground state", "method": {"name": "BEEF-vdW", "program": "VASP 6.6.1", "in_general": "The crystal is relaxed with density functional theory in VASP, a plane-wave PAW code, using BEEF-vdW, a nonlocal van der Waals functional that was trained on molecules, solids and surfaces, with spin. DFT starts from a learned potential's guess (PET-MAD or PET-OMat) where that lies near the starting structure, and from the starting structure too where the guess goes far. A few collinear magnetic orders are tried wherever a moment survives, and the relaxation keeps the starting symmetry unless such an order lowers it. All this is at 0 K, for perfectly ordered crystals, without zero-point energy, spin–orbit coupling or a Hubbard U. VASP gives the energies, forces and stresses, and our own optimiser moves the atoms and the cell, with the stress corrected for the finite cutoff."}, "values": {"volume_Å3_per_atom": 25.61, "density_g_per_cm3": 3.39, "formation_energy_eV_per_atom": -0.523, "band_gap_eV": 1.12, "least_direct_gap_eV": 1.12, "magnetic_order": "none"}, "structure": {"cell": {"a": 7.348, "b": 46.36, "c": 12.029}, "sites": [["Ga", "16b", 0.006, 0.1842, 0], ["Ga", "16b", 0.0267, 0.1331, 0.2275], ["Sn", "16b", 0.0444, 0.3257, 0.0905], ["Ge", "8a", 0, 0, 0.3116], ["Ge", "8a", 0, 0, 0.8007], ["S", "16b", -0.0006, 0.0395, 0.2061], ["S", "16b", 0.012, 0.3702, 0.9186], ["S", "16b", -0.0081, 0.1449, 0.8928], ["S", "16b", 0.0078, 0.2544, 0.1723], ["S", "16b", 0.012, 0.0389, 0.6873], ["S", "16b", 0.0957, 0.1799, 0.1811]], "relaxed_in": "BEEF-vdW", "starting_structure": "a calculated one from the Materials Project", "before_relaxation": {"space_group": "Fdd2", "cell": {"a": 7.259, "b": 45.747, "c": 12.06}, "sites": [["Ga", "16b", 0.0099, 0.183, 0], ["Ga", "16b", 0.0344, 0.1339, 0.2278], ["Sn", "16b", 0.0325, 0.3236, 0.0823], ["Ge", "8a", 0, 0, 0.3041], ["Ge", "8a", 0, 0, 0.7956], ["S", "16b", 0.0023, 0.0402, 0.2004], ["S", "16b", 0.0024, 0.3684, 0.9187], ["S", "16b", 0.0046, 0.1435, 0.8942], ["S", "16b", 0.0065, 0.2548, 0.1655], ["S", "16b", 0.0135, 0.0392, 0.6837], ["S", "16b", 0.0911, 0.1813, 0.1804]]}}, "notes_on_the_results": {"notes": ["Relaxed Ga₂SnGeS₆: space group Fdd2, 40 atoms in the primitive cell, 25.61 Å³ per atom, 3.39 g/cm³", "Neighbours: Ga1 and Ga2 have 4 S at 2.24 to 2.38 Å [GaS₄ tetrahedron, angles 97 to 120°]. Sn has 6 S at 2.87 to 3.46 Å [1 more S at 3.62 Å]. Ge1 and Ge2 have 4 S at 2.23 to 2.32 Å [GeS₄ tetrahedron, angles 102 to 119°]. S1 and S5 have 1 Ge at 2.23 to 2.26 Å, 1 Ga at 2.31 to 2.38 Å (Ge–S–Ga 101 to 108°) and 1 Sn at 2.89 to 3.18 Å. S2 has 2 Ga at 2.31 and 2.32 Å (102° apart) and 2 Sn at 2.93 and 3.39 Å. S3 has 2 Ga at 2.24 and 2.28 Å (104° apart). S4 has 2 Ge at 2.31 and 2.32 Å (105° apart). S6 has 2 Ga at 2.28 and 2.30 Å (105° apart) and 1 Sn at 2.87 Å. The shortest Ga–Sn distance is 3.51 Å, Ga–Ga 3.56 Å, Ga–Ge 3.59 Å, Ge–Ge 3.68 Å and Sn–Ge 3.85 Å.", "DFT ends in this structure both from the starting structure and from a learned potential's guess.", "Formation energy: −0.523 eV per atom, from α-Ga (space group Cmce), grey Sn (space group Fd-3m), Ge (space group Fd-3m) and orthorhombic S₈ (space group Fddd).", "Magnetism: no moments survive from a start with parallel spins.", "Band gap (BEEF-vdW): 1.12 eV, direct, at Γ."]}, "run_times": {"this_calculation": ["The learned potential PET-MAD, first guess at the structure, which DFT may not use (40 atoms): 12 s on 4 vCPUs (Intel Xeon).", "VASP, BEEF-vdW single point, 3 runs (40 atoms): from 4.6 min (9 k-points, spin-polarised, light settings) to 7.2 min (21 k-points) on 32 vCPUs, summing to 17 min.", "The learned potential PET-OMat, finite-difference Hessian to precondition DFT's relaxation, 2 runs (40 atoms): 15 to 16 s each on 4 vCPUs (AMD EPYC).", "VASP, BEEF-vdW relaxation, 2 runs (40 atoms, 9 k-points): 9.5 min (3 steps) and 14 min (6 steps) on 32 vCPUs.", "VASP, BEEF-vdW single point with band energies (40 atoms, 12 k-points, bands at 57 k-points): 36 min on 32 vCPUs (AMD EPYC).", "Together these used 41 vCPU-hours."]}}